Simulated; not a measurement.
{"formula": "LaAuOS", "space_group": "P2_1", "property": "orbital make-up of the electronic states", "method": {"name": "r²SCAN, with Löwdin's projections of the states", "program": "our DFT code", "known_error": "In our tests on 61 crystals, our DFT code and VASP agreed within 0.05 eV on a centre and 1 point on a share nine times in ten, but another choice of orbitals often changes a share by 10 to 60% of itself, and typically moves a centre by 0.1 eV, or by 0.3 for an early metal's d and 0.7 for a metal's p."}, "notes": ["Our DFT code projects the states on free atoms' orbitals, made orthogonal by Löwdin's method, and our own script averages over energy, so counts and shares are approximate.", "A shell's centre is the mean energy of the middle 80% of its filled states, over all its element's atoms, and its marks are the means around their 10% and 90% points. Its count includes its share of the bonds, so a formally empty shell has one too.", "What a shell has below the lowest energy that is counted, as in the 2s bands of N, O and F, is left out, so its count can be short.", "Energies are from the valence-band top, and states are counted down to −12 eV. A shell may have gaps between its marks, so its centre is a mean and needn't be a level. Weight in a distant band can pull a mark far out, and the centre too.", "The shares of the highest filled and the lowest empty state are means over any states that are degenerate with them. Those within 0.3 eV can differ, since a flatter band nearby can outweigh that state.", "The rest of the states lies in shells that aren't named, such as most elements' outer s, or in no orbital, as between the atoms. At the lowest empty state it is so large that the named shells are a poor description. Most metals' empty p shells aren't projected on, so their neighbours' counts and shares take in part of that weight.", "The d shell of La is wide enough to take in part of the neighbours' states, so its weight in the filled states can be too high.", "The f shell of La is empty in the free atom, so its count is mixed in from other states, and its weight in the filled states depends much on the projection.", "r²SCAN puts the empty f levels of La too low, so their share of the lowest empty states can be too high.", "These states are calculated without spin–orbit coupling, which would split Au 5d.", "The remaining notes are on the crystal's structure and ground state.", "In our tests on compounds of Rh, Ir, Pd, Pt or Au with oxygen or a halogen, the gap in r²SCAN was typically 30 to 50% narrower than HSE06's, which may itself be too wide."], "structure": {"cell": {"a": 5.921, "b": 5.921, "c": 11.137, "beta": 96.64}, "sites": [["La", "2a", 0.0203, -0.0028, 0.1068], ["La", "2a", 0.4769, 0, 0.8933], ["Au", "2a", 0.1994, 0.3157, 0.4915], ["Au", "2a", 0.5, 0.0612, 0.2907], ["O", "2a", 0.2496, 0.7458, 0.0003], ["O", "2a", 0.2498, 0.2458, 0.997], ["S", "2a", 0.2159, 0.3399, 0.2877], ["S", "2a", 0.2206, 0.2874, 0.6978]], "relaxed_in": "r²SCAN", "starting_structure": "a calculated one from the Open Quantum Materials Database"}, "values": {"filled_shells": {"La 5d": {"electrons_per_atom": 1.3, "centre_eV": -3.25, "lower_mark_eV": -4.3, "upper_mark_eV": -1.4}, "La 4f": {"electrons_per_atom": 0.2, "centre_eV": -2.51, "lower_mark_eV": -3.6, "upper_mark_eV": -0.8}, "Au 5d": {"electrons_per_atom": 9.5, "centre_eV": -2.88, "lower_mark_eV": -4.7, "upper_mark_eV": -1.2}, "O 2p": {"electrons_per_atom": 4.7, "centre_eV": -3.06, "lower_mark_eV": -3.8, "upper_mark_eV": -2.1}, "S 3p": {"electrons_per_atom": 4.7, "centre_eV": -2.49, "lower_mark_eV": -5.3, "upper_mark_eV": -0.5}}, "shares_within_0.3_eV_of_the_valence_band_top_percent": {"S 3p": 57, "Au 5d": 29, "La 5d": 5, "O 2p": 3, "La 4f": 2, "the rest": 5}, "shares_within_0.3_eV_of_the_conduction_band_bottom_percent": {"La 5d": 31, "La 4f": 16, "S 3p": 10, "Au 5d": 5, "O 2p": 2, "the rest": 36}, "shares_of_the_highest_filled_state_percent": {"S 3p": 63, "Au 5d": 25, "La 5d": 4, "O 2p": 3, "La 4f": 3, "the rest": 2}, "shares_of_the_lowest_empty_state_percent": {"S 3p": 18, "La 4f": 15, "La 5d": 14, "Au 5d": 11, "O 2p": 1, "the rest": 41}}, "ground_state": {"method": "r²SCAN", "program": "our DFT code", "energy_above_hull_meV_per_atom": 87, "magnetic_order": "none"}, "notes_on_the_results": {"notes": ["The remaining notes are on the crystal's structure and ground state.", "The crystal lies 87 meV per atom above another structure of this formula, one from OQMD in space group Cmme."]}, "run_times": {"this_property": ["Our DFT code, r²SCAN single point with density of states (16 atoms, 75 k-points, 500-point k-mesh for the density of states): 91 s on 16 vCPUs (AMD EPYC)."]}}